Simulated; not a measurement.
{"formula": "Ti8Mo2Mn", "space_group": "C2/m", "property": "orbital make-up of the electronic states", "method": {"name": "r²SCAN, with Löwdin's projections of the states", "program": "our DFT code", "known_error": "In our tests on 61 crystals, our DFT code and VASP agreed within 0.05 eV on a centre and 1 point on a share nine times in ten, but another choice of orbitals often changes a share by 10 to 60% of itself, and typically moves a centre by 0.1 eV, or by 0.3 for an early metal's d and 0.7 for a metal's p."}, "notes": ["Our DFT code projects the states on free atoms' orbitals, made orthogonal by Löwdin's method, and our own script averages over energy, so counts and shares are approximate.", "A shell's centre is the mean energy of the middle 80% of its filled states, over all its element's atoms, and its marks are the means around their 10% and 90% points. Its count includes its share of the bonds, so a formally empty shell has one too.", "Energies are from the Fermi level, and states are counted down to −12 eV, or −17 for Ti 3d and Mo 4d. A shell may have gaps between its marks, so its centre is a mean and needn't be a level. Weight in a distant band can pull a mark far out, and the centre too.", "Densities of states are of both spins, and are converged to about 5%, except beside narrow peaks and in dips. Those at the Fermi level are averaged over about 0.1 eV, so beside a steep edge they take in its tail.", "The rest of the states lies in shells that aren't named, such as most elements' outer s, or in no orbital, as between the atoms. Most metals' empty p shells aren't projected on, so their neighbours' counts and shares take in part of that weight.", "The remaining notes are on the crystal's structure and ground state.", "r²SCAN can give a metal moments that are too large, or that the real one lacks, and can choose the wrong order."], "caution": "The crystal's structure or ground state is in some doubt; see the notes after the results.", "values": {"filled_shells": {"Ti 3d": {"electrons_per_atom": 2.9, "centre_eV": -1.26, "lower_mark_eV": -2.9, "upper_mark_eV": -0.2}, "Mo 4d": {"electrons_per_atom": 5.6, "centre_eV": -1.68, "lower_mark_eV": -3.0, "upper_mark_eV": -0.5}, "Mn 3d": {"electrons_per_atom": 5.5, "centre_eV": -2.97, "lower_mark_eV": -3.6, "upper_mark_eV": -1.1}}, "states_at_the_fermi_level_per_eV_per_atom": 1.05, "mean_states_per_eV_per_atom_in_ranges_from_the_fermi_level": {"−1.5 to 0 eV": 1.4, "−0.3 to 0 eV": 1.27, "0 to 0.3 eV": 0.95, "0 to 1.5 eV": 0.98}, "shares_at_the_fermi_level_percent": {"Ti 3d": 70, "Mo 4d": 9, "Mn 3d": 5, "the rest": 16}, "states_at_the_fermi_level_per_eV_per_atom_of_its_element": {"Ti 3d": 1.01, "Mo 4d": 0.5, "Mn 3d": 0.6}}, "structure": {"cell": {"a": 13.255, "b": 4.5, "c": 7.047, "beta": 120.11}, "sites": [["Ti", "4i", 0.1005, 0, 0.4585], ["Ti", "4i", 0.1821, 0, 0.9336], ["Ti", "4i", 0.3558, 0, 0.8004], ["Ti", "4i", 0.4461, 0, 0.2682], ["Mo", "4i", 0.2749, 0, 0.3611], ["Mn", "2a", 0, 0, 0]], "relaxed_in": "r²SCAN", "starting_structure": "a calculated one from the Alexandria database"}, "ground_state": {"method": "r²SCAN", "program": "our DFT code", "energy_above_hull_meV_per_atom": 26, "magnetic_order": "antiferromagnetic"}, "notes_on_the_results": {"notes": ["Within 1.5 eV of the Fermi level the density of states, per eV and atom and averaged over about 0.1 eV, is highest (1.66) at −0.90 eV. It stays above half of that from −2.98 to +1.33 eV, which reaches beyond those 1.5 eV. Within 1.5 eV of the Fermi level it is lowest (0.76) at +1.45 eV.", "The remaining notes are on the crystal's structure and ground state.", "The crystal's relaxation moved far from the starting structure."]}, "run_times": {"this_property": ["Our DFT code, r²SCAN single point with density of states (22 atoms, 9×9×9 k-mesh, 16×16×16 k-mesh for the density of states, spin-polarised): 9.4 min on 16 vCPUs (AMD EPYC)."]}}